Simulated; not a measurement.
{"formula": "Pd4Pt3Zn", "space_group": "C2/m", "property": "electric field gradients and quadrupole couplings", "method": {"name": "r²SCAN", "program": "our DFT code", "known_error": "These runs use our DFT code's usual PAW data, as the ground state did."}, "notes": ["The gradients are for atoms at rest. Vzz is the tensor's principal value of largest size. A coupling is the size of eQVzz/h, for the isotope's tabulated quadrupole moment Q (Stone, IAEA, INDC(NDS)-0833, 2021). A site's number counts its element's sites in the structure's order.", "Spin–orbit coupling is left out, which can move the gradients at and beside Pt. In our tests it moved some heavy elements' by next to nothing, and Bi's in Bi₂Se₃ by over half.", "The gradients are those of the magnetic state, whose order, uneven filling of the orbitals or slight distortion can give a site a gradient or an asymmetry that the structure's symmetry forbids. Where it makes a site's atoms differ, the largest is given. An NQR line leaves out the hyperfine field of that order, which would split it."], "caution": "Some of these results are doubtful; see the notes after them.", "structure": {"cell": {"a": 8.691, "b": 3.913, "c": 7.866, "beta": 117.26}, "sites": [["Pd", "4i", 0.246, 0, 0.8693], ["Pd", "4i", 0.2534, 0, 0.3788], ["Pt", "2a", 0, 0, 0], ["Pt", "4i", 0.4995, 0, 0.7488], ["Zn", "2c", 0, 0, 0.5]], "relaxed_in": "r²SCAN", "starting_structure": "a calculated one from the Alexandria database"}, "values": {"sites": {"Pd1": {"Vzz_1e21_V_per_m2": 1.54, "asymmetry": 0.88, "isotope": "105Pd", "quadrupole_coupling_size_MHz": 24.5, "highest_NQR_line_MHz": 6.61}, "Pd2": {"Vzz_1e21_V_per_m2": 1.55, "asymmetry": 0.34, "isotope": "105Pd", "quadrupole_coupling_size_MHz": 24.7, "highest_NQR_line_MHz": 7.24}, "Pt1": {"Vzz_1e21_V_per_m2": -4.62, "asymmetry": 0.34, "Vzz_axis": "at 19° to its shortest bond (to Pd)"}, "Pt2": {"Vzz_1e21_V_per_m2": -2.26, "asymmetry": 0.04, "Vzz_axis": "at 45° to its shortest bond (to Pd)"}, "Zn": {"Vzz_1e21_V_per_m2": 1.07, "asymmetry": 0.24, "isotope": "67Zn", "quadrupole_coupling_size_MHz": 3.15, "highest_NQR_line_MHz": 0.935}}}, "ground_state": {"method": "r²SCAN", "program": "our DFT code", "energy_above_hull_meV_per_atom": 32, "magnetic_order": "ferromagnetic", "kind_of_order_is_decided_in_this_method": false}, "notes_on_the_results": {"notes": ["By Löwdin's projections in our DFT code, Pt1's d orbitals hold 8.99 electrons, and dxy + dx²−y² − (dxz + dyz)/2 − dz² is −0.03, with z along the axis of Vzz; Pt2's d orbitals hold 9.07 electrons, and dxy + dx²−y² − (dxz + dyz)/2 − dz² is +0.01, with z along the axis of Vzz. These counts move charge from anions to cations, so they compare only between sites with like neighbours, and to about 0.03 electron. A positive imbalance makes Vzz more positive, but uneven p orbitals, which aren't counted, often outweigh it.", "The gradient at Pd1, Pd2, Pt1 and Pt2 is what is left of large parts that cancel. In our repeats of gradients over 0.3 × 10²¹ V/m² that passed our other checks, our DFT code's and VASP's sizes differed by over a quarter at 3 of 36 sites of Pd.", "At Pd1, Pd2 and Zn, a coarser mesh of k-points may change the gradient by up to a quarter, or by 0.04 × 10²¹ V/m² where it is small.", "We haven't compared a gradient at Pt1 and Pt2 with measurement, so the known error doesn't cover it.", "Where the asymmetry is near 1, Vzz's sign and axis say little.", "The remaining notes are on the crystal's structure and ground state.", "The magnetic order is undecided, since the lowest states are too close to rank with confidence. DFT often gives a metal weak moments that the real one lacks, so this one's may not be real.", "The moments vanish in a run with spin–orbit coupling, so the magnetic order that is given may exist only without it."]}, "run_times": {"this_property": ["Our DFT code, r²SCAN single point with electric field gradients (8 atoms, 3,630 k-points, spin-polarised): 5.3 min on 16 vCPUs (Intel Xeon).", "Our DFT code, r²SCAN single point with electric field gradients on a coarser k-mesh as a check (8 atoms, 1,728 k-points, spin-polarised): 89 s on 16 vCPUs (Intel Xeon).", "Our DFT code, r²SCAN single point (8 atoms, 810 k-points, spin-polarised): 77 s on 16 vCPUs (AMD EPYC).", "Together these used 2.2 vCPU-hours."]}}